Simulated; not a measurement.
{"material": "amorphous Al₄₉Si₂₈Hf₂₃ oxynitride with 43% N", "nominal_atomic_percent": {"Al": 20.05, "Hf": 9.41, "N": 25.41, "O": 33.68, "Si": 11.45}, "how_its_cells_were_made": "The learned potential PET-MAD-S 1.6 cooled 6 melts of about 100 atoms (starting temperature 3700 to 4400 K) at 81 to 96 K/ps, with its pressure corrected to DFT's, to 45% of their starting temperature, and then to 300 K in a few ps. VASP, in r²SCAN+rVV10 without spin, then relaxed each glass's atoms and volume at 0 K. Springs kept the hot anions from pairing. So fast a quench leaves more disorder than a real glass has, and the composition may really crystallise or unmix.", "cell": "Number 4 of 6. One cell's values scatter about the glass's.", "atoms_in_the_cell": {"Al": 19, "Hf": 10, "N": 25, "O": 33, "Si": 11}, "structure": {"method": "A learned potential's quench, last relaxed in r²SCAN+rVV10 by our DFT code.", "cubic_cell_side_angstrom": 10.387, "positions_angstrom": {"Al": [[3.39, 6.55, 4.89], [7.98, 2.62, 7.23], [10.32, 0.36, 7.2], [6.88, 1.84, 1.49], [5.88, 7.76, 3.25], [3.73, 8.53, 9.49], [1.2, 3.03, 7.64], [6.88, 8.12, 8.09], [0.3, 5.51, 0.01], [1.37, 7.68, 7.5], [3.12, 5.3, 1.85], [8.56, 9.38, 3.71], [8.24, 6.11, 3.32], [4.35, 6.43, 7.88], [8.18, 4.63, 0.68], [2.65, 9.91, 6.5], [4.9, 0.38, 8.48], [9.67, 8.56, 9.51], [0.7, 9.8, 4.38]], "Hf": [[1.61, 0.11, 9.47], [4.82, 3.51, 6.72], [0.65, 5.38, 3.38], [1.02, 8.34, 1.72], [2.4, 2.12, 4.77], [8.96, 7.13, 5.85], [6.76, 9.08, 0.7], [5.49, 3.51, 9.83], [5.46, 4.05, 3.31], [3.76, 0.55, 1.31]], "N": [[1.17, 0.52, 5.77], [6.79, 3.78, 8.0], [8.6, 0.92, 7.3], [6.46, 2.24, 3.2], [7.12, 5.25, 2.21], [1.15, 4.56, 8.65], [7.94, 0.42, 1.22], [2.6, 9.26, 0.53], [10.08, 9.98, 2.84], [9.25, 5.21, 4.62], [7.26, 6.36, 7.21], [7.88, 8.41, 9.6], [4.74, 4.57, 1.25], [0.45, 9.21, 8.18], [2.5, 1.39, 2.82], [2.72, 7.0, 8.62], [5.48, 7.47, 1.43], [4.1, 4.69, 8.59], [9.04, 5.14, 9.21], [6.61, 5.48, 10.01], [3.23, 10.03, 8.25], [4.63, 5.96, 6.17], [7.02, 6.97, 4.56], [9.76, 3.62, 6.91], [10.32, 6.57, 7.18]], "O": [[0.01, 1.95, 1.51], [4.68, 9.96, 2.77], [8.67, 2.45, 4.79], [0.72, 3.33, 4.5], [0.72, 1.54, 8.35], [1.9, 6.65, 2.27], [6.09, 10.0, 7.42], [2.19, 5.36, 0.28], [3.7, 0.15, 5.18], [4.4, 8.04, 4.3], [1.88, 3.91, 2.25], [6.37, 4.44, 5.19], [2.37, 8.22, 6.13], [2.68, 2.9, 6.73], [5.22, 1.83, 0.75], [5.2, 7.77, 8.61], [9.71, 8.81, 5.02], [9.75, 7.07, 2.94], [7.5, 0.11, 4.85], [0.2, 7.32, 0.08], [10.3, 9.91, 0.3], [7.95, 8.74, 6.75], [4.86, 2.1, 8.35], [5.11, 9.9, 10.09], [4.18, 3.11, 4.74], [7.32, 8.7, 2.72], [2.3, 1.81, 0.3], [6.49, 2.03, 6.07], [1.77, 5.92, 4.85], [2.13, 9.09, 3.54], [7.41, 3.08, 0.4], [4.02, 5.59, 3.46], [9.83, 4.84, 1.38]], "Si": [[10.09, 5.06, 7.88], [7.18, 1.79, 4.6], [6.3, 5.98, 5.76], [9.58, 0.5, 1.48], [7.48, 10.3, 6.6], [3.69, 9.47, 3.94], [2.61, 5.33, 9.11], [5.9, 5.88, 1.1], [7.43, 5.26, 8.56], [1.6, 2.35, 1.75], [9.66, 3.68, 5.19]]}}, "density": {"method": "The volume that VASP's r²SCAN+rVV10 gave after the learned potential's quench.", "known_error": "It was 4% from the measured density (root mean square) in 45 oxide glasses and dense films.", "g_per_cm3": 5.16}, "thermal_conductivity": {"method": "Calculated by the harmonic theory of Allen and Feldman, in r²SCAN+rVV10 without spin, by our plane-wave PAW DFT code. That relaxed the cell's atoms again at its volume, to 0.003 eV/Å, and found its force constants by perturbation theory, at 500 eV and Γ. They were interpolated to 4×4×4 wavevectors, with the long-ranged forces of the Born charges. A mode's diffusivity sums its couplings to the others by the heat flux, and we gave that sum's delta function a Gaussian's standard deviation of 1.5 meV, which is four spacings of the lower half of the modes. The modes have Bose–Einstein statistics, and the structure is frozen at every temperature. Anharmonicity, the long free paths of sound waves, any electrons' heat and a film's interfaces are left out.", "known_error": "It usually reads low, and it failed its check on films. For about 55 bulk oxide glasses at room temperature, it gave a median 0.8 of the measured value, and 0.65 to 1.1 for eight in ten. About a quarter of those were measured as diffusivities, which we multiplied by our own heat capacities. For 19 oxide and nitride films the median was 0.8 too, but that range was 0.5 to 1.6, and it predicted the changes between one laboratory's films no better than assuming none. In–Zn and In–Ga–Zn oxides read 0.45 to 0.75, and no oxide of Hf or Zr could be checked. Other temperatures are nearly unchecked, and the cold values can be much lower still, as Si₃N₄'s was at 100 K.", "at_300_k_w_per_m_k": 0.97, "along_x_y_and_z_at_300_k_w_per_m_k": [0.963, 0.947, 1.0], "by_temperature_w_per_m_k": {"100 K": 0.384, "150 K": 0.591, "200 K": 0.755, "250 K": 0.879, "300 K": 0.97, "400 K": 1.09, "500 K": 1.16, "600 K": 1.2}}, "dielectric_response": {"method": "Perturbation theory in r²SCAN+rVV10 by our DFT code, on a shifted 2×2×2 mesh, with the ions' part from the harmonic modes at Γ. One soft mode can dominate that part in a cell.", "known_error": "These weren't themselves checked against measurements. In 356 oxide cells both constants were a median 2% above those of a method in VASP, whose static constant erred by about 25% against measured oxides. That one was 1.6 to 1.8 times too high for five of nine films with much La or Zr, and only 0.4 to 0.6 of the four highest measured constants, those of Nb₂O₅, SrTa₂O₆, LaLuO₃ and a bismuth borate.", "electronic_dielectric_constant": 3.93, "static_dielectric_constant": 12.7, "mean_born_charges_e": {"Al": 2.84, "Hf": 4.59, "N": -2.52, "O": -2.19, "Si": 3.21}}, "run_times": ["r²SCAN+rVV10 relaxation, perturbation theory with a field and Allen–Feldman sums in our DFT code (98 atoms): 471 s on 16 vCPUs (AMD EPYC)."]}